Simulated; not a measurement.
{"material": "amorphous Y₂Zr₂O₇ on GaN", "family": "amorphous insulators on GaN and silicon carbide", "design": {"channel": "GaN", "host": "Y", "guest": "Zr", "share": 0.5, "nitrogen": 0}, "what": "one periodic stack of amorphous Y₂Zr₂O₇ and GaN(0001), with two interfaces", "formula": "Ga120Y18Zr18H18N120O72", "method": "Quenched from the melt with the learned potential PET-MAD, and partly relaxed in r²SCAN with the channel's inner planes held. The barriers use this stack's line-up, HSE06 edges for the channel, and dielectric-dependent PBE0 edges for the vibrating glass. The channel is two mirrored halves, whose backs are capped with hydrogen and face each other across a gap.", "check_against_measurements": {"summary": "Barriers for holes were compared with 18 photoemission values from three groups, mostly of simple oxides on GaN. A change of insulator within one group's values was 0.63 eV off, against 1.03 eV for predicting no change, but among the metal oxides alone it was hardly better than predicting no change. Barriers for electrons failed the same check (1.6 eV off, no better than no change), and oxynitrides, the interface's own dipole and the other properties are unchecked.", "properties": {"barrier for holes": {"bar": "missed, with an error in a change of 0.63 eV, where 0.5 was allowed and predicting no change gives 1.03", "least_change_taken_as_resolved": "0.65 eV"}}, "failed": {"barrier for electrons": "an error in a change of 1.63 eV, against a bar of 0.50 and 1.60 for predicting no change"}}, "known_limit": "Against 12 measured cases on GaN and SiC, ten of this method's conduction edges were within about 0.8 eV, as often high as low. MgO's was about 3 eV too low, and that of an oxide of Al and Ti 1.5 eV too high. So a change in the barrier for electrons between insulators was no better than predicting none.", "caveats": ["By our own rule, a cell is partly crystallised if its cations' strongest Bragg peak is over half a perfect crystal's. Glassy ones have 0.15 to 0.4 of it, and some lie between.", "The hybrid's gaps of these glasses can miss those of real films by about 2 eV either way. Silica's is 9.9 eV against a measured 8.9 (Afanas'ev and Stesmans, 2000), and MgO's barriers on GaN are 2.3 eV for holes and 0.1 for electrons, against a measured 1.2 and 2.8 (Supardan and colleagues, 2019)."], "against_photoemission": "This very pair wasn't compared. In the check's ZrO₂ on GaN, the insulator's conduction edge over the channel's valence edge is 0.32 eV below one group's measured value, and the barrier for holes is 0.75 eV above one group's measured value. This design may miss by another amount.", "quench_ps": 13.8, "partly_crystallised": false, "strongest_bragg_peak_of_the_cations": 0.3, "barriers_ev": {"electrons": 1.635, "holes": 0.937}, "r2scan_gap_at_one_k_point_ev": 2.273, "largest_force_left_ev_angstrom": 0.056, "structure_from_learned_potential": {"lattice_angstrom": [[9.567, 5.524, 0.0], [-9.567, 5.524, 0.0], [0.0, 0.0, 45.302]], "sites_fractional": [["Ga", 0.0038, 0.4986, 0.6198], ["Ga", 0.1604, 0.828, 0.618], ["Ga", 0.9994, 0.0039, 0.6224], ["Ga", 0.1643, 0.3306, 0.6178], ["Ga", 0.3377, 0.6722, 0.6178], ["Ga", 0.3323, 0.1632, 0.6165], ["Ga", 0.4923, 0.4954, 0.6204], ["Ga", 0.6676, 0.8315, 0.6195], ["Ga", 0.5011, 0.0013, 0.62], ["Ga", 0.6626, 0.3369, 0.618], ["Ga", 0.8302, 0.6644, 0.6209], ["Ga", 0.8314, 0.1686, 0.6182], ["N", 0.1668, 0.6659, 0.6044], ["N", 0.3319, 0.994, 0.6049], ["N", 0.1641, 0.1631, 0.6048], ["N", 0.3313, 0.5002, 0.6049], ["N", 0.5053, 0.8391, 0.6048], ["N", 0.4959, 0.3332, 0.604], ["N", 0.6629, 0.6608, 0.606], ["N", 0.8334, 0.0012, 0.6058], ["N", 0.6633, 0.1688, 0.6053], ["N", 0.8361, 0.5014, 0.6061], ["N", 0.9943, 0.8339, 0.6065], ["N", 0.9989, 0.3326, 0.6043], ["Ga", 0.1665, 0.6663, 0.5618], ["Ga", 0.3336, 0.9987, 0.5618], ["Ga", 0.1654, 0.1656, 0.5619], ["Ga", 0.3335, 0.5, 0.5619], ["Ga", 0.5012, 0.8347, 0.5619], ["Ga", 0.4997, 0.334, 0.5614], ["Ga", 0.6662, 0.6656, 0.5626], ["Ga", 0.8339, 0.0, 0.5626], ["Ga", 0.6658, 0.1665, 0.562], ["Ga", 0.8343, 0.5008, 0.5625], ["Ga", 0.9986, 0.8338, 0.5628], ["Ga", 0.9999, 0.3336, 0.5617], ["N", 0.0, 0.5, 0.5479], ["N", 0.1667, 0.8333, 0.5479], ["N", 0.0, 0.0, 0.5479], ["N", 0.1667, 0.3333, 0.5479], ["N", 0.3333, 0.6667, 0.5479], ["N", 0.3333, 0.1667, 0.5479], ["N", 0.5, 0.5, 0.5479], ["N", 0.6667, 0.8333, 0.5479], ["N", 0.5, 0.0, 0.5479], ["N", 0.6667, 0.3333, 0.5479], ["N", 0.8333, 0.6667, 0.5479], ["N", 0.8333, 0.1667, 0.5479], ["Ga", 0.0, 0.5, 0.5047], ["Ga", 0.1667, 0.8333, 0.5047], ["Ga", 0.0, 0.0, 0.5047], ["Ga", 0.1667, 0.3333, 0.5047], ["Ga", 0.3333, 0.6667, 0.5047], ["Ga", 0.3333, 0.1667, 0.5047], ["Ga", 0.5, 0.5, 0.5047], ["Ga", 0.6667, 0.8333, 0.5047], ["Ga", 0.5, 0.0, 0.5047], ["Ga", 0.6667, 0.3333, 0.5047], ["Ga", 0.8333, 0.6667, 0.5047], ["Ga", 0.8333, 0.1667, 0.5047], ["N", 0.1667, 0.6667, 0.4906], ["N", 0.3333, 1.0, 0.4906], ["N", 0.1667, 0.1667, 0.4906], ["N", 0.3333, 0.5, 0.4906], ["N", 0.5, 0.8333, 0.4906], ["N", 0.5, 0.3333, 0.4906], ["N", 0.6667, 0.6667, 0.4906], ["N", 0.8333, 1.0, 0.4906], ["N", 0.6667, 0.1667, 0.4906], ["N", 0.8333, 0.5, 0.4906], ["N", 0.0, 0.8333, 0.4906], ["N", 1.0, 0.3333, 0.4906], ["Ga", 0.1667, 0.6667, 0.4474], ["Ga", 0.3333, 1.0, 0.4474], ["Ga", 0.1667, 0.1667, 0.4474], ["Ga", 0.3333, 0.5, 0.4474], ["Ga", 0.5, 0.8333, 0.4474], ["Ga", 0.5, 0.3333, 0.4474], ["Ga", 0.6667, 0.6667, 0.4474], ["Ga", 0.8333, 1.0, 0.4474], ["Ga", 0.6667, 0.1667, 0.4474], ["Ga", 0.8333, 0.5, 0.4474], ["Ga", 0.0, 0.8333, 0.4474], ["Ga", 1.0, 0.3333, 0.4474], ["N", 0.0, 0.5, 0.4332], ["N", 0.1667, 0.8333, 0.4332], ["N", 0.0, 0.0, 0.4332], ["N", 0.1667, 0.3333, 0.4332], ["N", 0.3333, 0.6667, 0.4332], ["N", 0.3333, 0.1667, 0.4332], ["N", 0.5, 0.5, 0.4332], ["N", 0.6667, 0.8333, 0.4332], ["N", 0.5, 0.0, 0.4332], ["N", 0.6667, 0.3333, 0.4332], ["N", 0.8333, 0.6667, 0.4332], ["N", 0.8333, 0.1667, 0.4332], ["Ga", 0.0, 0.5, 0.39], ["Ga", 0.1667, 0.8333, 0.39], ["Ga", 0.0, 0.0, 0.39], ["Ga", 0.1667, 0.3333, 0.39], ["Ga", 0.3333, 0.6667, 0.39], ["Ga", 0.3333, 0.1667, 0.39], ["Ga", 0.5, 0.5, 0.39], ["Ga", 0.6667, 0.8333, 0.39], ["Ga", 0.5, 0.0, 0.39], ["Ga", 0.6667, 0.3333, 0.39], ["Ga", 0.8333, 0.6667, 0.39], ["Ga", 0.8333, 0.1667, 0.39], ["N", 0.1667, 0.6667, 0.3759], ["N", 0.3333, 1.0, 0.3759], ["N", 0.1667, 0.1667, 0.3759], ["N", 0.3333, 0.5, 0.3759], ["N", 0.5, 0.8333, 0.3759], ["N", 0.5, 0.3333, 0.3759], ["N", 0.6667, 0.6667, 0.3759], ["N", 0.8333, 1.0, 0.3759], ["N", 0.6667, 0.1667, 0.3759], ["N", 0.8333, 0.5, 0.3759], ["N", 0.0, 0.8333, 0.3759], ["N", 1.0, 0.3333, 0.3759], ["H", 0.3333, 1.0, 0.3534], ["H", 0.1667, 0.1667, 0.3534], ["H", 0.3333, 0.5, 0.3534], ["H", 0.5, 0.8333, 0.3534], ["H", 0.6667, 0.6667, 0.3534], ["H", 0.6667, 0.1667, 0.3534], ["H", 0.8333, 0.5, 0.3534], ["H", 0.0, 0.8333, 0.3534], ["H", 1.0, 0.3333, 0.3534], ["Ga", 0.0058, 0.5004, 0.0018], ["Ga", 0.1716, 0.8375, 0.008], ["Ga", 0.0101, 0.009, 0.0013], ["Ga", 0.1753, 0.3366, 0.0026], ["Ga", 0.3362, 0.6669, 0.9992], ["Ga", 0.3418, 0.1728, 0.0002], ["Ga", 0.5062, 0.5068, 0.9983], ["Ga", 0.6742, 0.8383, 0.9991], ["Ga", 0.5108, 0.0108, 0.997], ["Ga", 0.676, 0.3423, 0.9993], ["Ga", 0.8398, 0.6722, 0.0008], ["Ga", 0.8417, 0.171, 0.9999], ["N", 0.1726, 0.6704, 0.0147], ["N", 0.3417, 0.0042, 0.0134], ["N", 0.1764, 0.1711, 0.0157], ["N", 0.3403, 0.5056, 0.0149], ["N", 0.5041, 0.8388, 0.0118], ["N", 0.5074, 0.3406, 0.0136], ["N", 0.6732, 0.6722, 0.014], ["N", 0.8394, 0.0022, 0.0144], ["N", 0.6738, 0.1738, 0.0137], ["N", 0.8416, 0.5063, 0.0147], ["N", 0.006, 0.8393, 0.0155], ["N", 0.0067, 0.3351, 0.0152], ["Ga", 0.1675, 0.6652, 0.0583], ["Ga", 0.3369, 0.0027, 0.0578], ["Ga", 0.1681, 0.1672, 0.058], ["Ga", 0.3351, 0.5011, 0.0575], ["Ga", 0.5008, 0.8346, 0.0561], ["Ga", 0.5015, 0.3353, 0.0567], ["Ga", 0.6668, 0.6672, 0.057], ["Ga", 0.8336, 1.0, 0.0572], ["Ga", 0.6677, 0.1678, 0.0567], ["Ga", 0.8336, 0.5002, 0.0574], ["Ga", 0.9988, 0.8338, 0.0586], ["Ga", 0.0002, 0.3324, 0.0578], ["N", 0.0, 0.5, 0.0715], ["N", 0.1667, 0.8333, 0.0715], ["N", 0.0, 0.0, 0.0715], ["N", 0.1667, 0.3333, 0.0715], ["N", 0.3333, 0.6667, 0.0715], ["N", 0.3333, 0.1667, 0.0715], ["N", 0.5, 0.5, 0.0715], ["N", 0.6667, 0.8333, 0.0715], ["N", 0.5, 0.0, 0.0715], ["N", 0.6667, 0.3333, 0.0715], ["N", 0.8333, 0.6667, 0.0715], ["N", 0.8333, 0.1667, 0.0715], ["Ga", 0.0, 0.5, 0.1147], ["Ga", 0.1667, 0.8333, 0.1147], ["Ga", 0.0, 0.0, 0.1147], ["Ga", 0.1667, 0.3333, 0.1147], ["Ga", 0.3333, 0.6667, 0.1147], ["Ga", 0.3333, 0.1667, 0.1147], ["Ga", 0.5, 0.5, 0.1147], ["Ga", 0.6667, 0.8333, 0.1147], ["Ga", 0.5, 0.0, 0.1147], ["Ga", 0.6667, 0.3333, 0.1147], ["Ga", 0.8333, 0.6667, 0.1147], ["Ga", 0.8333, 0.1667, 0.1147], ["N", 0.1667, 0.6667, 0.1288], ["N", 0.3333, 1.0, 0.1288], ["N", 0.1667, 0.1667, 0.1288], ["N", 0.3333, 0.5, 0.1288], ["N", 0.5, 0.8333, 0.1288], ["N", 0.5, 0.3333, 0.1288], ["N", 0.6667, 0.6667, 0.1288], ["N", 0.8333, 1.0, 0.1288], ["N", 0.6667, 0.1667, 0.1288], ["N", 0.8333, 0.5, 0.1288], ["N", 0.0, 0.8333, 0.1288], ["N", 1.0, 0.3333, 0.1288], ["Ga", 0.1667, 0.6667, 0.172], ["Ga", 0.3333, 1.0, 0.172], ["Ga", 0.1667, 0.1667, 0.172], ["Ga", 0.3333, 0.5, 0.172], ["Ga", 0.5, 0.8333, 0.172], ["Ga", 0.5, 0.3333, 0.172], ["Ga", 0.6667, 0.6667, 0.172], ["Ga", 0.8333, 1.0, 0.172], ["Ga", 0.6667, 0.1667, 0.172], ["Ga", 0.8333, 0.5, 0.172], ["Ga", 0.0, 0.8333, 0.172], ["Ga", 1.0, 0.3333, 0.172], ["N", 0.0, 0.5, 0.1861], ["N", 0.1667, 0.8333, 0.1861], ["N", 0.0, 0.0, 0.1861], ["N", 0.1667, 0.3333, 0.1861], ["N", 0.3333, 0.6667, 0.1861], ["N", 0.3333, 0.1667, 0.1861], ["N", 0.5, 0.5, 0.1861], ["N", 0.6667, 0.8333, 0.1861], ["N", 0.5, 0.0, 0.1861], ["N", 0.6667, 0.3333, 0.1861], ["N", 0.8333, 0.6667, 0.1861], ["N", 0.8333, 0.1667, 0.1861], ["Ga", 0.0, 0.5, 0.2293], ["Ga", 0.1667, 0.8333, 0.2293], ["Ga", 0.0, 0.0, 0.2293], ["Ga", 0.1667, 0.3333, 0.2293], ["Ga", 0.3333, 0.6667, 0.2293], ["Ga", 0.3333, 0.1667, 0.2293], ["Ga", 0.5, 0.5, 0.2293], ["Ga", 0.6667, 0.8333, 0.2293], ["Ga", 0.5, 0.0, 0.2293], ["Ga", 0.6667, 0.3333, 0.2293], ["Ga", 0.8333, 0.6667, 0.2293], ["Ga", 0.8333, 0.1667, 0.2293], ["N", 0.1667, 0.6667, 0.2435], ["N", 0.3333, 1.0, 0.2435], ["N", 0.1667, 0.1667, 0.2435], ["N", 0.3333, 0.5, 0.2435], ["N", 0.5, 0.8333, 0.2435], ["N", 0.5, 0.3333, 0.2435], ["N", 0.6667, 0.6667, 0.2435], ["N", 0.8333, 1.0, 0.2435], ["N", 0.6667, 0.1667, 0.2435], ["N", 0.8333, 0.5, 0.2435], ["N", 0.0, 0.8333, 0.2435], ["N", 1.0, 0.3333, 0.2435], ["H", 0.3333, 1.0, 0.266], ["H", 0.1667, 0.1667, 0.266], ["H", 0.3333, 0.5, 0.266], ["H", 0.5, 0.8333, 0.266], ["H", 0.6667, 0.6667, 0.266], ["H", 0.6667, 0.1667, 0.266], ["H", 0.8333, 0.5, 0.266], ["H", 0.0, 0.8333, 0.266], ["H", 1.0, 0.3333, 0.266], ["O", 0.5915, 0.1668, 0.7294], ["Zr", 0.1085, 0.9007, 0.7513], ["Zr", 0.8476, 0.3545, 0.8748], ["Zr", 0.2005, 0.183, 0.9345], ["Y", 0.6818, 0.2182, 0.6854], ["Y", 0.0146, 0.6435, 0.8048], ["O", 0.0427, 0.0206, 0.9614], ["Y", 0.961, 0.1753, 0.6891], ["O", 0.3143, 0.6407, 0.9585], ["O", 0.9711, 0.2825, 0.858], ["O", 0.9493, 0.464, 0.774], ["Y", 0.2178, 0.5165, 0.6833], ["Zr", 0.6935, 0.0429, 0.9325], ["O", 0.3768, 0.277, 0.9068], ["O", 0.7934, 0.0112, 0.8489], ["O", 0.1596, 0.3201, 0.6584], ["O", 0.7874, 0.9785, 0.7821], ["O", 0.587, 0.4426, 0.8525], ["O", 0.8196, 0.6522, 0.6634], ["O", 0.1879, 0.3306, 0.9619], ["Zr", 0.7062, 0.0369, 0.7497], ["O", 0.5126, 0.5452, 0.9591], ["O", 0.3496, 0.3707, 0.7677], ["O", 0.7829, 0.5661, 0.8149], ["O", 0.8257, 0.1908, 0.6584], ["O", 0.0518, 0.2601, 0.7938], ["O", 0.3651, 0.6897, 0.6575], ["O", 0.4242, 0.2171, 0.807], ["O", 0.6765, 0.8478, 0.9574], ["O", 0.6435, 0.3505, 0.6583], ["Y", 0.8388, 0.8376, 0.6905], ["O", 0.8713, 0.2464, 0.7282], ["O", 0.7687, 0.9807, 0.7105], ["Y", 0.8469, 0.1708, 0.8143], ["O", 0.0213, 0.4971, 0.9617], ["O", 0.0341, 0.5083, 0.6601], ["Y", 0.429, 0.4568, 0.8784], ["O", 0.7094, 0.1962, 0.9054], ["O", 0.3247, 0.833, 0.7051], ["O", 0.8182, 0.986, 0.9042], ["O", 0.5375, 0.0508, 0.9566], ["O", 0.947, 0.7803, 0.7754], ["O", 0.9565, 0.55, 0.8537], ["Y", 0.2981, 0.2687, 0.6875], ["Zr", 0.6429, 0.8393, 0.8714], ["Zr", 0.4804, 0.5484, 0.7473], ["O", 0.7474, 0.4528, 0.8958], ["O", 0.3018, 0.5792, 0.7696], ["Zr", 0.9834, 0.1251, 0.8769], ["O", 0.1043, 0.2743, 0.9088], ["O", 0.3277, 0.1388, 0.6567], ["O", 0.7845, 0.4496, 0.709], ["O", 0.2335, 0.8473, 0.8761], ["O", 0.6327, 0.3898, 0.7702], ["O", 0.2047, 0.8032, 0.7688], ["Y", 0.1999, 0.6421, 0.8699], ["O", 0.124, 0.5731, 0.7215], ["O", 0.5021, 0.0126, 0.6633], ["Zr", 0.1498, 0.4584, 0.9341], ["O", 0.7301, 0.2779, 0.8377], ["Zr", 0.0953, 0.9021, 0.8705], ["Y", 0.8853, 0.8634, 0.9321], ["O", 0.4704, 0.4652, 0.6615], ["Zr", 0.3744, 0.6021, 0.8132], ["Y", 0.0936, 0.3842, 0.7549], ["Zr", 0.6197, 0.3548, 0.8162], ["Y", 0.7849, 0.7839, 0.8013], ["Zr", 0.7975, 0.6105, 0.8609], ["O", 0.3141, 0.5602, 0.9042], ["O", 0.6939, 0.377, 0.9591], ["Y", 0.4204, 0.2137, 0.7549], ["O", 0.155, 0.3163, 0.7143], ["O", 0.5175, 0.8697, 0.7446], ["Y", 0.5413, 0.2396, 0.9286], ["O", 0.9852, 0.7945, 0.8367], ["O", 0.5427, 0.8636, 0.9084], ["O", 0.4793, 0.3805, 0.7178], ["O", 0.1058, 0.0875, 0.8493], ["O", 0.9297, 0.7446, 0.8966], ["O", 0.0267, 0.4906, 0.9045], ["O", 0.1441, 0.8185, 0.659], ["Zr", 0.4954, 0.6835, 0.9342], ["O", 0.6037, 0.6592, 0.8993], ["Zr", 0.7737, 0.3536, 0.7504], ["Zr", 0.302, 0.9707, 0.6811], ["O", 0.4603, 0.7283, 0.849], ["Y", 0.2205, 0.2223, 0.8084], ["Zr", 0.6374, 0.4995, 0.6876], ["O", 0.1913, 0.0793, 0.7717], ["Zr", 0.3049, 0.7321, 0.7434], ["O", 0.0123, 0.8214, 0.7123], ["O", 0.2071, 0.6266, 0.8222], ["O", 0.6743, 0.8196, 0.6595], ["O", 0.7279, 0.7428, 0.8483], ["O", 0.8448, 0.1559, 0.9602], ["O", 0.5614, 0.6518, 0.7868], ["Y", 0.8814, 0.5416, 0.9344], ["O", 0.9929, 0.0189, 0.6638], ["O", 0.2773, 0.0749, 0.7155], ["O", 0.08, 0.0218, 0.9052], ["O", 0.352, 0.1731, 0.9597], ["Y", 0.9938, 0.6317, 0.691], ["O", 0.7163, 0.1847, 0.7796], ["O", 0.8717, 0.6983, 0.9611], ["Y", 0.5258, 0.8273, 0.6894], ["O", 0.3204, 0.4299, 0.8354], ["O", 0.399, 0.6223, 0.7158], ["O", 0.6647, 0.6535, 0.7167]]}, "structure_after_r2scan": {"lattice_angstrom": [[9.567, 5.524, 0.0], [-9.567, 5.524, 0.0], [0.0, 0.0, 45.302]], "sites_fractional": [["Ga", 0.9997, 0.496, 0.6196], ["Ga", 0.1567, 0.8254, 0.6182], ["Ga", 0.9955, 0.0004, 0.6223], ["Ga", 0.1606, 0.3275, 0.6178], ["Ga", 0.3336, 0.6686, 0.6178], ["Ga", 0.3295, 0.1606, 0.6167], ["Ga", 0.4889, 0.4923, 0.6203], ["Ga", 0.6638, 0.8288, 0.6194], ["Ga", 0.4972, 0.998, 0.6203], ["Ga", 0.6593, 0.3337, 0.6182], ["Ga", 0.8258, 0.6609, 0.6209], ["Ga", 0.828, 0.1658, 0.6181], ["N", 0.1635, 0.6636, 0.6044], ["N", 0.3287, 0.9915, 0.6049], ["N", 0.1613, 0.1604, 0.6049], ["N", 0.328, 0.4972, 0.6049], ["N", 0.5014, 0.836, 0.6049], ["N", 0.493, 0.3304, 0.604], ["N", 0.6595, 0.6582, 0.6059], ["N", 0.8303, 0.9985, 0.6057], ["N", 0.6597, 0.1657, 0.6053], ["N", 0.8322, 0.4987, 0.606], ["N", 0.9906, 0.8309, 0.6065], ["N", 0.9957, 0.3301, 0.6042], ["Ga", 0.1663, 0.6662, 0.5619], ["Ga", 0.3333, 0.9984, 0.562], ["Ga", 0.1651, 0.1653, 0.562], ["Ga", 0.3332, 0.4996, 0.5621], ["Ga", 0.5008, 0.8345, 0.5621], ["Ga", 0.4993, 0.3337, 0.5616], ["Ga", 0.6658, 0.6652, 0.5627], ["Ga", 0.8335, 0.9998, 0.5626], ["Ga", 0.6654, 0.1663, 0.5621], ["Ga", 0.8339, 0.5006, 0.5626], ["Ga", 0.998, 0.8335, 0.5629], ["Ga", 0.9996, 0.3334, 0.5617], ["N", 0.0, 0.5, 0.5479], ["N", 0.1667, 0.8333, 0.5479], ["N", 0.0, 0.0, 0.5479], ["N", 0.1667, 0.3333, 0.5479], ["N", 0.3333, 0.6667, 0.5479], ["N", 0.3333, 0.1667, 0.5479], ["N", 0.5, 0.5, 0.5479], ["N", 0.6667, 0.8333, 0.5479], ["N", 0.5, 0.0, 0.5479], ["N", 0.6667, 0.3333, 0.5479], ["N", 0.8333, 0.6667, 0.5479], ["N", 0.8333, 0.1667, 0.5479], ["Ga", 0.0, 0.5, 0.5047], ["Ga", 0.1667, 0.8333, 0.5047], ["Ga", 0.0, 0.0, 0.5047], ["Ga", 0.1667, 0.3333, 0.5047], ["Ga", 0.3333, 0.6667, 0.5047], ["Ga", 0.3333, 0.1667, 0.5047], ["Ga", 0.5, 0.5, 0.5047], ["Ga", 0.6667, 0.8333, 0.5047], ["Ga", 0.5, 0.0, 0.5047], ["Ga", 0.6667, 0.3333, 0.5047], ["Ga", 0.8333, 0.6667, 0.5047], ["Ga", 0.8333, 0.1667, 0.5047], ["N", 0.1667, 0.6667, 0.4906], ["N", 0.3333, 1.0, 0.4906], ["N", 0.1667, 0.1667, 0.4906], ["N", 0.3333, 0.5, 0.4906], ["N", 0.5, 0.8333, 0.4906], ["N", 0.5, 0.3333, 0.4906], ["N", 0.6667, 0.6667, 0.4906], ["N", 0.8333, 1.0, 0.4906], ["N", 0.6667, 0.1667, 0.4906], ["N", 0.8333, 0.5, 0.4906], ["N", 0.0, 0.8333, 0.4906], ["N", 1.0, 0.3333, 0.4906], ["Ga", 0.1667, 0.6667, 0.4474], ["Ga", 0.3333, 1.0, 0.4474], ["Ga", 0.1667, 0.1667, 0.4474], ["Ga", 0.3333, 0.5, 0.4474], ["Ga", 0.5, 0.8333, 0.4474], ["Ga", 0.5, 0.3333, 0.4474], ["Ga", 0.6667, 0.6667, 0.4474], ["Ga", 0.8333, 1.0, 0.4474], ["Ga", 0.6667, 0.1667, 0.4474], ["Ga", 0.8333, 0.5, 0.4474], ["Ga", 0.0, 0.8333, 0.4474], ["Ga", 1.0, 0.3333, 0.4474], ["N", 0.0, 0.5, 0.4332], ["N", 0.1667, 0.8333, 0.4332], ["N", 0.0, 0.0, 0.4332], ["N", 0.1667, 0.3333, 0.4332], ["N", 0.3333, 0.6667, 0.4332], ["N", 0.3333, 0.1667, 0.4332], ["N", 0.5, 0.5, 0.4332], ["N", 0.6667, 0.8333, 0.4332], ["N", 0.5, 0.0, 0.4332], ["N", 0.6667, 0.3333, 0.4332], ["N", 0.8333, 0.6667, 0.4332], ["N", 0.8333, 0.1667, 0.4332], ["Ga", 0.0, 0.5, 0.39], ["Ga", 0.1667, 0.8333, 0.39], ["Ga", 0.0, 0.0, 0.39], ["Ga", 0.1667, 0.3333, 0.39], ["Ga", 0.3333, 0.6667, 0.39], ["Ga", 0.3333, 0.1667, 0.39], ["Ga", 0.5, 0.5, 0.39], ["Ga", 0.6667, 0.8333, 0.39], ["Ga", 0.5, 0.0, 0.39], ["Ga", 0.6667, 0.3333, 0.39], ["Ga", 0.8333, 0.6667, 0.39], ["Ga", 0.8333, 0.1667, 0.39], ["N", 0.1667, 0.6667, 0.3759], ["N", 0.3333, 1.0, 0.3759], ["N", 0.1667, 0.1667, 0.3759], ["N", 0.3333, 0.5, 0.3759], ["N", 0.5, 0.8333, 0.3759], ["N", 0.5, 0.3333, 0.3759], ["N", 0.6667, 0.6667, 0.3759], ["N", 0.8333, 1.0, 0.3759], ["N", 0.6667, 0.1667, 0.3759], ["N", 0.8333, 0.5, 0.3759], ["N", 0.0, 0.8333, 0.3759], ["N", 1.0, 0.3333, 0.3759], ["H", 0.3333, 1.0, 0.3534], ["H", 0.1667, 0.1667, 0.3534], ["H", 0.3333, 0.5, 0.3534], ["H", 0.5, 0.8333, 0.3534], ["H", 0.6667, 0.6667, 0.3534], ["H", 0.6667, 0.1667, 0.3534], ["H", 0.8333, 0.5, 0.3534], ["H", 0.0, 0.8333, 0.3534], ["H", 1.0, 0.3333, 0.3534], ["Ga", 0.0028, 0.4988, 0.0013], ["Ga", 0.1696, 0.8363, 0.0076], ["Ga", 0.0074, 0.0066, 0.0011], ["Ga", 0.1725, 0.3345, 0.002], ["Ga", 0.3327, 0.6641, 0.999], ["Ga", 0.339, 0.1711, 0.9998], ["Ga", 0.5037, 0.5049, 0.9981], ["Ga", 0.6708, 0.8358, 0.9989], ["Ga", 0.5077, 0.0084, 0.9971], ["Ga", 0.6732, 0.3402, 0.999], ["Ga", 0.8377, 0.6703, 0.0007], ["Ga", 0.8386, 0.1688, 0.9992], ["N", 0.1699, 0.6688, 0.0145], ["N", 0.3396, 0.0031, 0.0135], ["N", 0.1739, 0.1694, 0.0155], ["N", 0.3375, 0.5032, 0.0148], ["N", 0.5011, 0.8364, 0.0119], ["N", 0.5051, 0.3387, 0.0134], ["N", 0.671, 0.6705, 0.0139], ["N", 0.8367, 0.0006, 0.0141], ["N", 0.6717, 0.172, 0.0135], ["N", 0.839, 0.5044, 0.0146], ["N", 0.004, 0.8378, 0.0155], ["N", 0.0041, 0.3334, 0.0148], ["Ga", 0.1673, 0.6651, 0.0581], ["Ga", 0.3368, 0.0027, 0.0576], ["Ga", 0.1678, 0.1672, 0.0578], ["Ga", 0.3345, 0.5004, 0.0573], ["Ga", 0.5004, 0.8341, 0.056], ["Ga", 0.5013, 0.3352, 0.0565], ["Ga", 0.6665, 0.6671, 0.0568], ["Ga", 0.8332, 1.0, 0.057], ["Ga", 0.6677, 0.1678, 0.0565], ["Ga", 0.8333, 0.5001, 0.0573], ["Ga", 0.9986, 0.8337, 0.0584], ["Ga", 1.0, 0.3323, 0.0575], ["N", 0.0, 0.5, 0.0715], ["N", 0.1667, 0.8333, 0.0715], ["N", 0.0, 0.0, 0.0715], ["N", 0.1667, 0.3333, 0.0715], ["N", 0.3333, 0.6667, 0.0715], ["N", 0.3333, 0.1667, 0.0715], ["N", 0.5, 0.5, 0.0715], ["N", 0.6667, 0.8333, 0.0715], ["N", 0.5, 0.0, 0.0715], ["N", 0.6667, 0.3333, 0.0715], ["N", 0.8333, 0.6667, 0.0715], ["N", 0.8333, 0.1667, 0.0715], ["Ga", 0.0, 0.5, 0.1147], ["Ga", 0.1667, 0.8333, 0.1147], ["Ga", 0.0, 0.0, 0.1147], ["Ga", 0.1667, 0.3333, 0.1147], ["Ga", 0.3333, 0.6667, 0.1147], ["Ga", 0.3333, 0.1667, 0.1147], ["Ga", 0.5, 0.5, 0.1147], ["Ga", 0.6667, 0.8333, 0.1147], ["Ga", 0.5, 0.0, 0.1147], ["Ga", 0.6667, 0.3333, 0.1147], ["Ga", 0.8333, 0.6667, 0.1147], ["Ga", 0.8333, 0.1667, 0.1147], ["N", 0.1667, 0.6667, 0.1288], ["N", 0.3333, 1.0, 0.1288], ["N", 0.1667, 0.1667, 0.1288], ["N", 0.3333, 0.5, 0.1288], ["N", 0.5, 0.8333, 0.1288], ["N", 0.5, 0.3333, 0.1288], ["N", 0.6667, 0.6667, 0.1288], ["N", 0.8333, 1.0, 0.1288], ["N", 0.6667, 0.1667, 0.1288], ["N", 0.8333, 0.5, 0.1288], ["N", 0.0, 0.8333, 0.1288], ["N", 1.0, 0.3333, 0.1288], ["Ga", 0.1667, 0.6667, 0.172], ["Ga", 0.3333, 1.0, 0.172], ["Ga", 0.1667, 0.1667, 0.172], ["Ga", 0.3333, 0.5, 0.172], ["Ga", 0.5, 0.8333, 0.172], ["Ga", 0.5, 0.3333, 0.172], ["Ga", 0.6667, 0.6667, 0.172], ["Ga", 0.8333, 1.0, 0.172], ["Ga", 0.6667, 0.1667, 0.172], ["Ga", 0.8333, 0.5, 0.172], ["Ga", 0.0, 0.8333, 0.172], ["Ga", 1.0, 0.3333, 0.172], ["N", 0.0, 0.5, 0.1861], ["N", 0.1667, 0.8333, 0.1861], ["N", 0.0, 0.0, 0.1861], ["N", 0.1667, 0.3333, 0.1861], ["N", 0.3333, 0.6667, 0.1861], ["N", 0.3333, 0.1667, 0.1861], ["N", 0.5, 0.5, 0.1861], ["N", 0.6667, 0.8333, 0.1861], ["N", 0.5, 0.0, 0.1861], ["N", 0.6667, 0.3333, 0.1861], ["N", 0.8333, 0.6667, 0.1861], ["N", 0.8333, 0.1667, 0.1861], ["Ga", 0.0, 0.5, 0.2293], ["Ga", 0.1667, 0.8333, 0.2293], ["Ga", 0.0, 0.0, 0.2293], ["Ga", 0.1667, 0.3333, 0.2293], ["Ga", 0.3333, 0.6667, 0.2293], ["Ga", 0.3333, 0.1667, 0.2293], ["Ga", 0.5, 0.5, 0.2293], ["Ga", 0.6667, 0.8333, 0.2293], ["Ga", 0.5, 0.0, 0.2293], ["Ga", 0.6667, 0.3333, 0.2293], ["Ga", 0.8333, 0.6667, 0.2293], ["Ga", 0.8333, 0.1667, 0.2293], ["N", 0.1667, 0.6667, 0.2435], ["N", 0.3333, 1.0, 0.2435], ["N", 0.1667, 0.1667, 0.2435], ["N", 0.3333, 0.5, 0.2435], ["N", 0.5, 0.8333, 0.2435], ["N", 0.5, 0.3333, 0.2435], ["N", 0.6667, 0.6667, 0.2435], ["N", 0.8333, 1.0, 0.2435], ["N", 0.6667, 0.1667, 0.2435], ["N", 0.8333, 0.5, 0.2435], ["N", 0.0, 0.8333, 0.2435], ["N", 1.0, 0.3333, 0.2435], ["H", 0.3333, 1.0, 0.266], ["H", 0.1667, 0.1667, 0.266], ["H", 0.3333, 0.5, 0.266], ["H", 0.5, 0.8333, 0.266], ["H", 0.6667, 0.6667, 0.266], ["H", 0.6667, 0.1667, 0.266], ["H", 0.8333, 0.5, 0.266], ["H", 0.0, 0.8333, 0.266], ["H", 1.0, 0.3333, 0.266], ["O", 0.5785, 0.156, 0.7289], ["Zr", 0.0924, 0.8893, 0.7518], ["Zr", 0.8322, 0.3415, 0.8746], ["Zr", 0.1905, 0.1744, 0.934], ["Y", 0.6761, 0.2114, 0.6856], ["Y", 0.9987, 0.6323, 0.8049], ["O", 0.0345, 0.014, 0.9612], ["Y", 0.9501, 0.165, 0.6893], ["O", 0.3059, 0.6338, 0.9585], ["O", 0.9557, 0.2696, 0.8577], ["O", 0.936, 0.4533, 0.7742], ["Y", 0.2044, 0.5074, 0.6833], ["Zr", 0.6824, 0.0345, 0.9324], ["O", 0.3656, 0.2663, 0.9063], ["O", 0.7809, 0.9961, 0.8482], ["O", 0.1505, 0.3133, 0.6582], ["O", 0.7684, 0.9663, 0.782], ["O", 0.5708, 0.4277, 0.8525], ["O", 0.8097, 0.6452, 0.6633], ["O", 0.1794, 0.3237, 0.9614], ["Zr", 0.6899, 0.0267, 0.7494], ["O", 0.5054, 0.5387, 0.9589], ["O", 0.3366, 0.36, 0.7676], ["O", 0.7664, 0.5524, 0.8149], ["O", 0.8186, 0.1835, 0.6582], ["O", 0.036, 0.2443, 0.7932], ["O", 0.3535, 0.6804, 0.6576], ["O", 0.4101, 0.2044, 0.8062], ["O", 0.6683, 0.8417, 0.9573], ["O", 0.6375, 0.3432, 0.6584], ["Y", 0.8259, 0.8288, 0.6903], ["O", 0.8568, 0.2372, 0.7275], ["O", 0.7552, 0.9715, 0.7103], ["Y", 0.8324, 0.1584, 0.8139], ["O", 0.014, 0.4945, 0.9612], ["O", 0.0236, 0.5028, 0.6599], ["Y", 0.4137, 0.4444, 0.8781], ["O", 0.694, 0.1833, 0.9048], ["O", 0.3092, 0.82, 0.7049], ["O", 0.806, 0.9765, 0.9039], ["O", 0.529, 0.0434, 0.9566], ["O", 0.9303, 0.7695, 0.7757], ["O", 0.9404, 0.5375, 0.8536], ["Y", 0.287, 0.2607, 0.6875], ["Zr", 0.6279, 0.8276, 0.8711], ["Zr", 0.467, 0.5384, 0.7472], ["O", 0.7321, 0.44, 0.8961], ["O", 0.287, 0.5671, 0.7693], ["Zr", 0.9713, 0.1141, 0.8765], ["O", 0.0973, 0.2664, 0.908], ["O", 0.3212, 0.1328, 0.6567], ["O", 0.7745, 0.4426, 0.7092], ["O", 0.2132, 0.8295, 0.875], ["O", 0.6187, 0.379, 0.77], ["O", 0.1871, 0.7895, 0.7686], ["Y", 0.1842, 0.6266, 0.8692], ["O", 0.1095, 0.5615, 0.7216], ["O", 0.4949, 0.0046, 0.6634], ["Zr", 0.1382, 0.4491, 0.9337], ["O", 0.7148, 0.2647, 0.8378], ["Zr", 0.0775, 0.8875, 0.8703], ["Y", 0.8753, 0.8563, 0.9322], ["O", 0.4633, 0.4577, 0.6611], ["Zr", 0.3597, 0.5918, 0.8129], ["Y", 0.0792, 0.3727, 0.7548], ["Zr", 0.605, 0.3413, 0.8161], ["Y", 0.7693, 0.7746, 0.8018], ["Zr", 0.78, 0.5963, 0.8608], ["O", 0.3017, 0.5512, 0.9042], ["O", 0.6884, 0.3711, 0.9589], ["Y", 0.4067, 0.2033, 0.7546], ["O", 0.1423, 0.3059, 0.7143], ["O", 0.5025, 0.8584, 0.7443], ["Y", 0.5334, 0.2356, 0.9282], ["O", 0.9648, 0.7826, 0.8365], ["O", 0.5316, 0.8544, 0.9085], ["O", 0.4674, 0.3715, 0.7175], ["O", 0.0925, 0.0764, 0.849], ["O", 0.913, 0.7327, 0.8966], ["O", 0.0122, 0.4762, 0.9041], ["O", 0.1378, 0.8152, 0.659], ["Zr", 0.4846, 0.6754, 0.934], ["O", 0.5868, 0.6467, 0.899], ["Zr", 0.7612, 0.345, 0.7504], ["Zr", 0.2957, 0.965, 0.6815], ["O", 0.445, 0.7197, 0.8486], ["Y", 0.2079, 0.212, 0.8081], ["Zr", 0.627, 0.49, 0.6878], ["O", 0.1776, 0.0688, 0.7716], ["Zr", 0.2899, 0.7206, 0.7434], ["O", 0.997, 0.812, 0.7127], ["O", 0.1898, 0.6126, 0.8218], ["O", 0.6636, 0.8136, 0.6593], ["O", 0.7065, 0.7252, 0.8482], ["O", 0.8374, 0.1526, 0.9595], ["O", 0.5462, 0.6418, 0.7867], ["Y", 0.8719, 0.5359, 0.9336], ["O", 0.9827, 0.0108, 0.6635], ["O", 0.2653, 0.0671, 0.7152], ["O", 0.0678, 0.0115, 0.9049], ["O", 0.3448, 0.1688, 0.9594], ["Y", 0.9846, 0.6258, 0.6913], ["O", 0.7033, 0.1755, 0.7793], ["O", 0.868, 0.6942, 0.961], ["Y", 0.5133, 0.8151, 0.6896], ["O", 0.3068, 0.4197, 0.8351], ["O", 0.3839, 0.6109, 0.7157], ["O", 0.6507, 0.6456, 0.716]]}, "definitions": "The barrier for holes is the channel's valence edge less the insulator's, and that for electrons is the insulator's conduction edge less the channel's. By our own rule, the glass's valence edge passes over one filled level for every 20 anions, which in oxides usually puts it 0.2 to 0.7 eV under the highest, and with nitrogen can put it further. Its conduction edge passes over up to as many empty levels that are spread over fewer than ten atoms.", "run_times": ["r²SCAN and HSE06 on the channel's crystal (4 atoms): 11 s on 16 vCPUs (Intel Xeon).", "melt, quench and vibrations of the glass with PET-MAD, 6 runs (99 atoms): 1,968 to 2,516 s each on 4 vCPUs (AMD EPYC).", "r²SCAN relaxation of the glass in the DFT code, 6 runs (99 atoms): 97 to 996 s each on 16 vCPUs (AMD EPYC, Intel Xeon).", "levels of the glass in the DFT code, once with HSE06 and twice with dielectric-dependent PBE0, 6 runs (99 atoms): 216 to 471 s each on 16 vCPUs (AMD EPYC, Intel Xeon).", "melt and quench of the insulator on the channel with PET-MAD, 10 runs (276 atoms): 703 to 1,451 s each on 16 vCPUs (AMD EPYC, Intel Xeon).", "r²SCAN relaxation of the stack in the DFT code, 10 runs (366 atoms): 342 to 934 s each on 16 vCPUs (AMD EPYC, Intel Xeon)."]}